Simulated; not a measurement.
{"formula": "Eu3GaO6", "space_group": "Cmc2_1", "property": "piezoelectric response", "method": {"name": "r²SCAN, from the Berry phases and stresses of strained cells, the Born charges and the vibrations at Γ, at 0 K, with those charges from Berry phases, and with the electronic permittivity in HSE06, in its magnetic order", "program": "dft", "known_error": "In our tests of r²SCAN on three crystals like wurtzite, d₃₃ was 2 to 20% from the measured one, and a soft crystal's coefficients, or those whose electrons' and atoms' parts largely cancel, can be much further off; none of those tests was on a magnet."}, "notes": ["The coefficients are the independent ones of one domain, in Voigt's notation, with x along a and y in the plane of a and b. e is for a held strain, and d for a free crystal. Both change sign in the inverted crystal.", "The remaining notes are on the crystal's structure and ground state.", "r²SCAN puts Eu's filled 4f levels too high, which narrows the gap of a compound of divalent Eu or closes it, and its volume can be 5% too small. It also binds trivalent Eu too weakly, by about 0.6 eV for each Eu atom beyond its usual error, in our test against measurement.", "Beside the open 4f shell of trivalent Ce, Eu or Yb, the gap in r²SCAN usually opens at the 4f levels, and was 4 to 8 times too narrow in our tests on five oxides.", "r²SCAN can choose the wrong magnetic order, or give one to a crystal that really has none."], "caution": "The crystal's structure or ground state is in some doubt; see the notes after the results.", "structure": {"cell": {"a": 9.028, "b": 11.371, "c": 5.489}, "sites": [["Eu", "4a", 0, 0.1053, 0], ["Eu", "8b", 0.1928, 0.3939, 0.0399], ["Ga", "4a", 0, 0.308, 0.5778], ["O", "4a", 0, 0.2859, 0.247], ["O", "4a", 0, 0.4581, 0.7134], ["O", "8b", 0.1542, 0.237, 0.7517], ["O", "8b", 0.1597, 0.0156, 0.2725]], "relaxed_in": "r²SCAN", "starting_structure": "a measured one from the Crystallography Open Database"}, "values": {"largest_longitudinal_e_C_per_m2": 0.05, "largest_longitudinal_d_pC_per_N": 1.0, "largest_shear_d_pC_per_N": 3.2, "size_of_hydrostatic_d_pC_per_N": 1.2, "largest_longitudinal_g_mV_m_per_N": 8.8, "largest_thickness_coupling_k2_percent": 0.0, "largest_shear_thickness_coupling_k2_percent": 0.5, "largest_clamped_film_e31f_C_per_m2": 0.27, "largest_harvesting_figure_GPa": 0.65, "e_C_per_m2": {"e15": 0.05, "e24": 0.17, "e31": -0.19, "e32": -0.25, "e33": 0.05}, "d_pC_per_N": {"d15": 1.0, "d24": 3.2, "d31": -0.8, "d32": -1.2, "d33": 0.9}, "elastic_constants_GPa": {"C11": 218, "C12": 74.2, "C13": 90.4, "C22": 218, "C23": 89.3, "C33": 269, "C44": 54.9, "C55": 48.8, "C66": 44.6}}, "ground_state": {"method": "r²SCAN", "program": "dft", "energy_above_hull_meV_per_atom": 0, "magnetic_order": "ferromagnetic"}, "notes_on_the_results": {"notes": ["Perturbation theory here doesn't take r²SCAN with spin, so the electronic permittivity, on which k² and g rest in part, is HSE06's. In our tests HSE06's electronic permittivity was 5% below the measured one in MnO, but 20 and 51% above it in two compounds of Eu.", "The longitudinal e is largest in size along (x, y, z) = (0.00, 0.56, 0.83), at +0.05 C/m². Of that, +0.10 comes from the electrons with the atoms held, and −0.05 from the atoms' shifts, to which the vibration at 610 cm⁻¹ (85% O and 15% Ga, by kinetic energy) gives −0.10.", "A plate's most nearly longitudinal thickness vibration has a coupling k² of under 0.1%, however the plate is cut. A shear thickness vibration's k² is up to 0.5%, with the normal along b. Its motion is along (x, y, z) = (0.00, 0.00, 1.00), with an e of 0.17 C/m² in size and a stiffness at zero field of 54.9 GPa. The static permittivity along that normal is 13.3.", "In a film that its substrate holds in the plane, the transverse coefficient e₃₁,f, which is the charge on its faces for a stretch in the plane, is up to 0.27 C/m² in size, with the film's normal along c. With that normal, e₃₁,f is −0.27 C/m² for a stretch along (x, y, z) = (0.00, 1.00, 0.00), against −0.21 for one across that. Of the −0.27, −0.25 comes from the electrons with the atoms held, and −0.02 from the atoms' shifts. The harvesting figure e₃₁,f²/ε is up to 0.65 GPa, with the normal along c, where the film's relative permittivity is 12.5.", "In size, the largest longitudinal d is 1.0 pC/N, along (x, y, z) = (0.00, 0.63, 0.78). The largest voltage coefficient g of a plate with electrodes on its faces, which is d over the free crystal's permittivity, both along its normal, is 8.8 mV m/N, along (x, y, z) = (0.00, 0.61, 0.80). The largest shear coefficient of any cut is 3.2 pC/N in size, with the field along b, and the shear in a plane that contains the field. The hydrostatic coefficient, which is the polarisation that an equal pressure on all sides gives, is 1.2 pC/N in size. For a field along the polar axis, in whichever sense gives the larger result, the least of the three principal strain coefficients is −0.9 pC/N.", "For comparison, the crystal was relaxed again and calculated wholly in PBEsol, with a U of 8.8 eV on Eu. Its volume there is 1.5% smaller. Its gap on the k-mesh is then 2.80 eV. That gives a largest longitudinal e of 0.21 C/m² and d of 2.2 pC/N. That relaxation, and any run in PBEsol with phonons or Berry phases, count in this record's times, but not in its values.", "The remaining notes are on the crystal's structure and ground state.", "Its Eu has a moment of about 6 μB, which marks it as trivalent, or nearly so. The real trivalent ion has no moment in its ground state, since its orbital moment, which is left out here, cancels its spin. r²SCAN also puts its one empty majority-spin 4f level at or just above the Fermi level, which closes any real gap or makes it far too narrow."]}, "run_times": {"this_property": ["r²SCAN finite-difference Γ-point phonons with their ground state (20 atoms, 128 k-points, spin-polarised): 21 min on 16 vCPUs (AMD EPYC).", "r²SCAN single point with Berry-phase polarisation, 42 runs (20 atoms, spin-polarised): from 35 s to 2.3 min (both of those: 175 k-points) on 16 vCPUs, summing to 53 min.", "HSE06 single point (20 atoms, 32 k-points, spin-polarised): 75 s on 16 vCPUs (AMD EPYC).", "HSE06 DFPT permittivity and Born charges with their ground state (20 atoms, 32 k-points, further k-points of its own for the field's response, spin-polarised): 23 min on 32 vCPUs (Intel Xeon).", "PBEsol+U single point, 4 runs (20 atoms, spin-polarised): from 15 s (24 k-points, light settings) to 27 s (48 k-points) on 4 vCPUs (AMD EPYC), summing to 85 s.", "PBEsol+U single point (20 atoms, 175 k-points, spin-polarised): 34 s on 16 vCPUs (AMD EPYC).", "PBEsol+U search for the lowest filling of the orbitals, 2 runs (20 atoms, 8 k-points, spin-polarised, light settings): 22 s to 1.8 min each on 4 vCPUs (AMD EPYC).", "PBEsol+U relaxation (20 atoms, 48 k-points, spin-polarised, 6 steps): 30 s on 16 vCPUs (AMD EPYC).", "PBEsol+U single point with band energies, 2 runs (20 atoms, 175 k-points, spin-polarised): 31 s (bands at 27 k-points) and 47 s (bands at 58 k-points) on 16 vCPUs (AMD EPYC).", "PBEsol+U DFPT Γ-point phonons, permittivity and Born charges with their ground state (20 atoms, 54 k-points, 96-point k-mesh for the field's response in a reduced basis, spin-polarised): 35 min on 16 vCPUs (AMD EPYC).", "PBEsol+U single point with Berry-phase polarisation, 7 runs (20 atoms, 80 k-points, spin-polarised): 62 s to 3.1 min each on 4 vCPUs, summing to 16 min.", "Together these used 43 vCPU-hours."]}}